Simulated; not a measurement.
{"formula": "Mg6SeS5", "space_group": "C2/m", "property": "point defect", "of": {"defect": "interstitial Mg"}, "method": {"name": "r²SCAN supercell at one k-point, searched from several starting structures in PBEsol, corrected for its size, and set against HSE06's band edges", "program": "VASP 6.6.1, with our DFT code for the band edges and the permittivity, and pydefect 0.10.1 for the correction", "known_error": "This sort of defect wasn't checked systematically, but donors' levels deeper than 0.1 eV were 0.4 eV from measured ones on average, and anion vacancies' 0.6 eV; formation energies were 0.5 eV off for Schottky and Frenkel pairs, nearly all in halides, and a like calculation of neutral oxygen vacancies was 0.8 eV off."}, "notes": ["Aligned by the mean electrostatic potential, HSE06's valence-band top lies 0.41 eV below r²SCAN's, and its conduction-band bottom 0.07 eV below r²SCAN's, whose gap is 3.20 eV with the supercell's settings. Unless it is said below, a deep level stays put while those edges move, so its depth changes by that edge's shift.", "Only its likeliest places were calculated, so a lower one may have been missed. Only the nearest neighbours are listed, so longer bonds may be left out. HSE06 often makes so wide a gap too narrow, by a few tenths of an eV or, in the widest, by over 2 eV, so levels may lie further from one edge or both than is given, and one just inside the true gap may be missed. The edges' error also passes into the formation energies of charged states, and of those with a shallow or localised carrier.", "The remaining notes are on the crystal's structure and ground state.", "The gap in r²SCAN is typically 20 to 30% too narrow, by our tests."], "caution": "Some of these results are doubtful; see the notes after them.", "values": {"host_band_gap_eV": 3.54, "stable_charges": [2, 1, 0], "further_charges_may_be_stable": true, "transition_levels": [{"charges": "+2/+1", "above_valence_band_eV": 2.98, "below_conduction_band_eV": 0.55}, {"charges": "+1/0", "above_valence_band_eV": null, "below_conduction_band_eV": null}], "formation_energy_with_fermi_level_at_valence_band_top_eV": {"+2": -1.76, "+1": 1.23, "0": null}, "formation_energy_with_fermi_level_in_mid_gap_eV": 1.78, "growth_for_these_energies": {"favours_the_defect": "most", "chemical_potentials_from_elements_at_0_K_eV": {"Mg": 0.0}, "in_equilibrium_with": ["the phases into which the crystal would decompose, in its place", "elemental Mg"]}, "opposite_growth": {"chemical_potentials_from_elements_at_0_K_eV": {"Mg": -2.91}, "in_equilibrium_with": ["the phases into which the crystal would decompose, in its place", "solid MgS from the Materials Project", "solid MgSe₂ from the Materials Project"], "adds_to_formation_energy_eV": 2.91}, "unpaired_electrons": {"+2": 0, "+1": 1}, "capture_of_a_carrier": {"charge_before": 1, "captures": "hole", "zero_phonon_line_eV": 2.99, "relaxation_energy_eV": 0.86, "mean_phonon_energy_meV": 35, "huang_rhys_factor": 24.5, "classical_barrier_to_nonradiative_capture_eV": 1.31, "emission_peak_if_radiative_eV": 2.12, "emission_width_at_300_K_eV": 0.53}}, "structure": {"cell": {"a": 6.43, "b": 11.138, "c": 6.428, "beta": 109.47}, "sites": [["Mg", "4i", 0.2568, 0, 0.7463], ["Mg", "8j", 0.245, 0.3293, 0.7475], ["Se", "2a", 0, 0, 0], ["S", "2d", 0, 0.5, 0.5], ["S", "4g", 0, 0.3336, 0], ["S", "4h", 0, 0.1667, 0.5]], "relaxed_in": "r²SCAN", "starting_structure": "a calculated one from the Alexandria database"}, "ground_state": {"method": "r²SCAN", "program": "our DFT code", "energy_above_hull_meV_per_atom": 9, "magnetic_order": "none"}, "notes_on_the_results": {"notes": ["Charges from +2 to −2 were calculated, in a supercell of 48 atoms whose images lie 9.8 Å apart. There, at one mean-value k-point, away from Γ, VASP relaxed 13 defect structures with PBEsol, and then, with r²SCAN, the best at each charge that the defect held. A relaxation stops, often at its first step in the second functional, once it is predicted to gain under 4 meV more in the first or 8 meV in the second, and that gain is counted. One that runs out of steps may have up to 50 meV left. The size correction (after Kumagai and Oba) uses a static permittivity of 15.3.", "The level (+1/0) isn't given: a further electron may well be held like the one before it, but this method can't show how deeply. It isn't known whether the defect can turn negative.", "At a charge of +2, it has 3 S at 2.30 Å, 1 Se at 2.40 Å and 2 Mg at 2.73 to 2.78 Å. At a charge of +1, with one unpaired electron and 54% of the atoms' spin on two Mg, it has 3 S at 2.34 Å, 1 Mg at 2.59 Å and 1 Se at 2.64 Å, and one Mg atom has moved 0.9 Å away from it.", "These energies put the crystal 9 meV per atom above its competing phases of other formulas, which is within the functional's error, so it is taken as level with them, which narrows the chemical potentials' range or fixes them.", "At a charge of +1 the defect can capture a hole from the valence-band top, which frees 2.99 eV. The atoms then move, by 3.7 amu^½ Å in mass-weighted distance, and give 0.86 eV to phonons, so the emission peaks at 2.12 eV. Of that relaxation, 0.23 eV is the correction for the cell's size, mostly for the ions' polarisation beyond it. The motion and its forces are only those within the cell. By the forces that set off that motion, the phonons' mean energy is 35 meV, and so the Huang–Rhys factor is 24. That makes the band 0.41 eV wide at half its height in the cold, and 0.53 eV at 300 K. The two states' parabolas cross 1.3 eV up, which is the classical barrier to capture without light. Any error in HSE06's gap passes into these energies. Stiff modes rule the phonons' mean energy, so the Huang–Rhys factor is a lower bound. In our tests in GaN, this method's emission peaks were 0.15 to 0.9 eV too low.", "These further numbers aren't settled. By r²SCAN's own states, at +2, +1, 0, −1 and −2, (+1/0) lies 0.31 eV inside the conduction band.", "These numbers aren't settled, and are only for information. With the Fermi level at the valence-band top, the formation energy came out at 4.75 eV or less at a charge of 0. A bound isn't a run's energy, but that of the next charge with a weakly bound carrier added.", "With the Fermi level at the valence-band top, the formation energy is 8.95 eV at a charge of −1 and 13.11 eV at −2. By these runs those charges are never stable, and in a larger cell the defect may not keep them.", "With the Fermi level less than 0.88 eV above the valence-band top its energy is below zero, so it would form until it had pushed the Fermi level back."]}, "run_times": {"this_property": ["Our DFT code, r²SCAN single point (12 atoms, 36 k-points): 8 s on 4 vCPUs (AMD EPYC).", "Our DFT code, HSE06 single point with band energies (12 atoms, 3×3×3 k-mesh, bands at 3 k-points): 40 s on 16 vCPUs (AMD EPYC).", "Our DFT code, r²SCAN single point with band energies (12 atoms, 100 k-points, bands at 4 k-points): 9 s on 4 vCPUs (AMD EPYC).", "Our DFT code, r²SCAN DFPT Γ-point phonons, permittivity and Born charges with their ground state (12 atoms, 36 k-points, further k-points of its own for the field's response): 37 s on 16 vCPUs (AMD EPYC).", "pydefect, finite-size charge corrections, 16 runs: 1 to 3 s each on 4 vCPUs, summing to 31 s.", "Its runs, timed or not, include those on the perfect crystal, and any on an element, but not those behind its hull of competing phases."]}}